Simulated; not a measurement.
{"formula": "LaSc2Rh", "space_group": "P4/mmm", "property": "optical response and colour of a metal", "method": {"name": "r²SCAN", "program": "dft", "known_error": "In our tests on 21 metals, its reflectance near 633 nm missed the measured one by 4 percentage points in the median, but by 19 to 28 in copper, TiN and AuAl₂, and in an earlier test by 38 in VN."}, "notes": ["The spectrum is that of independent particles, without local fields or spin–orbit coupling. The free electrons' damping isn't calculated, but taken as 0.1 eV. The transitions between bands are smeared by 0.1 eV, and their lifetimes, which would smooth peaks and dips, are left out.", "A reflectance is a flat surface's at normal incidence, and the colour is that of its mirror reflection in daylight. They and ε are means over polarisations. The film is free-standing and has that mean ε, and the sunlight is AM1.5G. The sphere is far smaller than the wavelength, and a value for a range is a mean over photon energy. The dip is the lowest clear local minimum from 390 to 750 nm, and its place is only rough.", "r²SCAN misplaces the f levels of La, so the transitions from or to them are unreliable.", "The lowest plasmon is taken as the first energy at which ε₁ rises through zero with an ε₂ under 2, or under 5 if that zero is sharp. The strongest peak of energy loss can lie far higher. Over 8 eV ε₁ often grazes zero, so the plasmon can be many eV wide, and another zero could have counted. Its energy hasn't been tested against measurement."], "values": {"unscreened_plasma_energy_of_free_electrons_eV": 4.47, "least_unscreened_plasma_energy_over_polarisations_eV": 2.17, "polarisation_of_plasmon_and_onset": "across c", "lowest_plasmon_eV": 11.53, "interband_onset_eV": null, "reflectance_percent": {"450 nm": 57, "550 nm": 62, "633 nm": 61, "650 nm": 61}, "permittivity_at_633_nm": {"ε1": -6.8, "ε2": 20}, "dip_in_reflectance": {"wavelength_nm": 580, "reflectance_percent": 60}, "interband_ε2": {"0.5 eV": 77, "0.75 eV": 59, "1 eV": 32, "1.25 eV": 22, "1.5 eV": 24, "2 eV": 19, "3 eV": 7.0, "5 eV": 7.3}, "plasmonic_quality_−ε1/ε2_at_633_nm": 0.34, "colour_CIELAB": {"L*": 83, "a*": -4, "b*": 5, "C*": 6}, "sunlight_absorbed_by_an_opaque_piece_percent": 37, "daylight_through_a_10_nm_film_percent": 24, "width_of_hyperbolic_range_eV": 0.0, "absorption_of_a_small_sphere_in_water_um2_per_um3": {"400 to 700 nm": 22, "700 to 1350 nm": 5.4}, "mean_interband_ε2_from_800_to_2500_nm": 40}, "structure": {"cell": {"a": 3.295, "c": 8.631}, "sites": [["La", "1a", 0, 0, 0], ["Sc", "2h", 0.5, 0.5, 0.3227], ["Rh", "1b", 0, 0, 0.5]], "relaxed_in": "r²SCAN", "starting_structure": "a calculated one from the Alexandria database"}, "ground_state": {"method": "r²SCAN", "program": "dft", "energy_above_hull_meV_per_atom": 74, "magnetic_order": "none"}, "notes_on_the_results": {"notes": ["The free electrons' plasma energy is 4.47 eV (5.3 across c and 2.2 along c). The plasmon is given for light polarised across c, where the crystal conducts best. That polarisation's ε₁ first rises through zero at 3.27 eV, but with an ε₂ of 7.7 that is too damped to count as a plasmon. The lowest zero that is sharp, or has little loss, is the plasmon at 11.53 eV.", "Up to 8 eV, the mean ε₂ of the transitions between bands has a local peak of 14 at 4.4 eV. For light polarised across c, the ε₂ of the transitions between bands is already over 1 at 0.3 eV, the lowest energy that is looked at, so no onset is given. A clear window, in which it stays under 1 just above the plasmon, is looked for only where the plasmon lies under 5 eV.", "At 633 nm, depending on the polarisation, it reflects 59% across c and 65% along c, a contrast of 6 points.", "Between 0.5 and 5 eV, a small sphere of it in water absorbs with its most prominent peak at 3.00 eV, where its cross-section for each volume is 45 μm² per μm³ and ε is −2.4 + 6.3i. By 5 eV that cross-section has risen further, to 66. The sphere's plasmon needs ε₁ near −3.5 and a small ε₂.", "From 0.3 eV, the lowest energy that is looked at, to 0.74 eV, ε₁ is negative for one polarisation and positive for another, and that is the widest of several such stretches. But to count as hyperbolic it has to be larger in size than ε₂ in both, and no such range is 0.05 eV wide. Within that stretch it comes nearest at 0.32 eV, where ε is −195 + 154i across c and 66 + 88i along c."]}, "run_times": {"this_property": ["r²SCAN single point with independent-particle optics (4 atoms, 845 k-points, 81 bands, k·p interpolation between the k-points): 71 s on 4 vCPUs (Intel Xeon)."]}}